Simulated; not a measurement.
{"formula": "FePtAl", "space_group": "Cmcm", "property": "optical response and colour of a metal", "method": {"name": "r²SCAN", "program": "dft", "known_error": "In our tests on 21 metals, its reflectance near 633 nm missed the measured one by 4 percentage points in the median, but by 19 to 28 in copper, TiN and AuAl₂, and in an earlier test by 38 in VN."}, "notes": ["The spectrum is that of independent particles, without local fields or spin–orbit coupling. The free electrons' damping isn't calculated, but taken as 0.1 eV. The transitions between bands are smeared by 0.1 eV, and their lifetimes, which would smooth peaks and dips, are left out.", "A reflectance is a flat surface's at normal incidence, and the colour is that of its mirror reflection in daylight. They and ε are means over polarisations. The film is free-standing and has that mean ε, and the sunlight is AM1.5G. The sphere is far smaller than the wavelength, and a value for a range is a mean over photon energy.", "These are the figures of the magnetic order that is given, and can change much with that order. The plasma energy and colour can be far off if the moments are false.", "The lowest plasmon is taken as the first energy at which ε₁ rises through zero with an ε₂ under 2, or under 5 if that zero is sharp. The strongest peak of energy loss can lie far higher. Over 8 eV ε₁ often grazes zero, so the plasmon can be many eV wide, and another zero could have counted. Its energy hasn't been tested against measurement.", "The remaining notes are on the crystal's structure and ground state.", "r²SCAN puts the magnetic metals Cr, Fe and Co too low in energy beside many of their compounds, so one that has been made can seem unstable, most of all where that element is among its competing phases.", "r²SCAN can give a metal moments that are too large, or that the real one lacks, and can choose the wrong order."], "values": {"unscreened_plasma_energy_of_free_electrons_eV": 5.47, "least_unscreened_plasma_energy_over_polarisations_eV": 3.91, "polarisation_of_plasmon_and_onset": "along a", "lowest_plasmon_eV": 19.85, "interband_onset_eV": null, "reflectance_percent": {"450 nm": 47, "550 nm": 55, "633 nm": 61, "650 nm": 62}, "permittivity_at_633_nm": {"ε1": -7.0, "ε2": 18}, "interband_ε2": {"0.5 eV": 34, "0.75 eV": 29, "1 eV": 28, "1.25 eV": 26, "1.5 eV": 25, "2 eV": 17, "3 eV": 11, "5 eV": 7.5}, "plasmonic_quality_−ε1/ε2_at_633_nm": 0.39, "colour_CIELAB": {"L*": 79, "a*": 3, "b*": 9, "C*": 9}, "sunlight_absorbed_by_an_opaque_piece_percent": 39, "daylight_through_a_10_nm_film_percent": 31, "width_of_hyperbolic_range_eV": 0.0, "absorption_of_a_small_sphere_in_water_um2_per_um3": {"400 to 700 nm": 19, "700 to 1350 nm": 4.8}, "mean_interband_ε2_from_800_to_2500_nm": 28}, "structure": {"cell": {"a": 3.305, "b": 12.567, "c": 3.943}, "sites": [["Fe", "4c", 0, 0.2494, 0.25], ["Pt", "4c", 0, 0.9177, 0.25], ["Al", "4c", 0, 0.5879, 0.25]], "relaxed_in": "r²SCAN", "starting_structure": "a calculated one from the Alexandria database"}, "ground_state": {"method": "r²SCAN", "program": "dft", "energy_above_hull_meV_per_atom": 84, "magnetic_order": "ferromagnetic"}, "notes_on_the_results": {"notes": ["The free electrons' plasma energy is 5.47 eV (6.7 along a, 3.9 along b and 5.4 along c). The plasmon is given for light polarised along a, where the crystal conducts best. That polarisation's ε₁ first rises through zero at 4.68 eV, but with an ε₂ of 5.7 that is too damped to count as a plasmon. The lowest zero that is sharp, or has little loss, is the plasmon at 19.85 eV.", "For light polarised along a, the ε₂ of the transitions between bands is already over 1 at 0.3 eV, the lowest energy that is looked at, so no onset is given. A clear window, in which it stays under 1 just above the plasmon, is looked for only where the plasmon lies under 5 eV.", "At 633 nm, by axis, ε is −11 + 16i along a, −7.0 + 20i along b and −2.8 + 18i along c. Depending on the polarisation, it reflects 67% along a, 61% along b and 55% along c, a contrast of 12 points.", "The absorption of a small sphere of it in water has no strong, clear peak between 0.5 and 5 eV, but rises to 50 μm² per μm³ by 5 eV. The sphere's plasmon needs ε₁ near −3.5 and a small ε₂.", "From 2.28 eV to 4.71 eV, ε₁ is negative for one polarisation and positive for another, and that is the widest of several such stretches. But to count as hyperbolic it has to be larger in size than ε₂ in both, and no such range is 0.05 eV wide. Within that stretch it comes nearest at 4.49 eV, where ε is −1.5 + 6.0i along a, 1.7 + 6.8i along b and −0.77 + 9.6i along c."]}, "run_times": {"this_property": ["r²SCAN single point with independent-particle optics (6 atoms, 1,120 k-points, 560-point k-mesh for the optics, 89 bands, k·p interpolation between the k-points, spin-polarised): 3.0 min on 4 vCPUs (Intel Xeon)."]}}